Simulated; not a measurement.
{"material": "amorphous SiO₂/largely crystalline HfO₂ with an oxide layer of 75% Nb and 25% Sc", "family": "dipole layers between amorphous silica and largely crystalline hafnia", "design": {"dopant": "Sc", "codopant": "Nb", "share": 75}, "added_cations_1e14_per_cm2": {"Nb": 5.44, "Sc": 1.81}, "method": "Learned potentials made this structure. NEP89 quenched the two films, and PET-MAD relaxed them, and then, with every mass set to 25 u, melted the middle of the stack at 5000 K, held it at 3200 K for 4.5 ps, cooled it to 1400 K in 9 ps and then to 100 K, and relaxed it. r²SCAN at 500 eV (PAW, Γ point, dipole correction) then relaxed it for up to 12 steps, towards 0.12 eV/Å. Atoms tagged 0 stayed where the potentials put them, and those tagged 2 moved as one body. The undoped stacks' and crystalline oxides' values were calculated beforehand in the DFT code, with the same PAW files. A threshold shift is the vacuum step of a blank, which is the same stack with a layer of HfO₂, less this stack's.", "check_against_measurements": "This method missed its check: for six elements, differences between mean shifts were 0.32 V off, where 0.25 was allowed and predicting no change gives 0.44. That supports a large change's direction, and not its size. The other quantities are unchecked. No measured shift was compared for Nb. Measured with Sc alone, in other stacks: −0.05 V for a whole film of its oxide, with fixed charge taken out (Adachi et al., ECS Transactions 11(4), 157, 2007).", "limits": "There is no silicon channel, gate metal or fixed charge, and the layer was put at the interface by hand. The potentials have no explicit long-range electrostatics. PET-MAD's energies favour large dipoles more than r²SCAN's do, so it probably exaggerates differences between layers. The slab's free faces can set its gap. The melt's height is fixed by an assumed volume for each oxide, which the added thickness mostly repeats.", "note": "This is one small glass. Its step scatters from glass to glass by 0.6 to 1.2 V, depending on the layer, so only the mean of many is a prediction. A state's shares are as the DFT code divides it among the atoms, and another division would give other shares.", "zero_of_the_shifts": "The blank only adds HfO₂ to HfO₂, which should shift nothing, yet its vacuum step lies 0.26 ± 0.05 V from that of the stack with no layer, for an unknown cause. So the zero of these shifts is unsure by about that much, and those from the blank were mostly more negative than the measured ones. This layer's mean shift is negative from the blank and positive from the stack with no layer, so the calculation doesn't show which way it moves a threshold.", "threshold_shift_of_all_cells_V": {"mean": -0.205, "standard_error": 0.066, "cells": 126, "mean_from_the_stack_with_no_layer": 0.056}, "r2SCAN": {"vacuum_step_hafnia_less_silica_eV": -1.538, "slab_gap_eV": 3.251, "highest_filled_state_shares": {"Si": 0.0, "O": 0.95, "Hf": 0.04, "Nb": 0.0, "Sc": 0.0}, "lowest_empty_state_shares": {"Si": 0.01, "O": 0.31, "Hf": 0.02, "Nb": 0.66, "Sc": 0.0}, "threshold_shift_V": -0.327, "largest_force_left_eV_per_angstrom": 0.084, "dopants": {"Nb": {"effective_coordination_number": 4.64, "oxygen_bond_angstrom": 1.917, "share_of_its_oxygens_on_Si": 0.38, "share_of_its_oxygens_on_Hf": 0.42}, "Sc": {"effective_coordination_number": 5.29, "oxygen_bond_angstrom": 2.121, "share_of_its_oxygens_on_Si": 0.0, "share_of_its_oxygens_on_Hf": 0.83}}, "Si_O_Si_bridges": 42, "oxygens_on_one_Si": 12, "O_O_bonds": 0}, "structure_from_the_learned_potentials": {"cell_angstrom": [10.5, 10.5, 30.0], "elements": "Si O O O O Si O Si O O O O O O O O Si O O O O Si Si O Si Si Si Si O O O O O O O O O Si O O O Si Si O O O Si O Si Si Si Si O O Si O O O O O O O Si Si O O Si Si O Si O O O O O O O Hf O O O O O O Hf Hf Hf Hf Hf Hf Hf O O Hf Hf Hf Hf Hf Hf Hf Hf Hf Hf O O O O O Hf O O O Hf O O Hf O O O O O O O O O O O O O Hf O O Hf O O O O O Hf O O O O O Nb Nb O Nb O O Nb O O O O O O O O O Nb Sc O O Nb Sc O O O O", "tags": "00000110011001011111111110001000100000011011111001110100100101001111111022111212111212111222212111111221221221112122111222122212221122221112211211111111111111111111111111", "positions_angstrom": [[9.438, 1.567, 7.582], [3.667, 6.087, 7.741], [10.252, 8.343, 5.961], [7.912, 2.169, 7.734], [0.241, 3.894, 8.863], [1.69, 10.413, 12.594], [5.374, 3.197, 13.773], [0.986, 3.529, 7.489], [6.335, 0.138, 7.496], [6.828, 5.689, 11.762], [5.311, 10.279, 10.858], [3.45, 8.221, 9.264], [4.907, 9.695, 5.604], [1.572, 2.389, 10.628], [9.073, 8.654, 8.46], [0.703, 5.516, 10.944], [0.151, 6.656, 11.987], [6.628, 1.715, 12.037], [1.298, 7.032, 13.068], [5.002, 9.941, 13.476], [2.965, 9.602, 11.925], [6.275, 6.984, 10.933], [6.806, 2.518, 13.442], [7.121, 5.098, 15.555], [10.097, 4.923, 9.903], [6.342, 1.71, 7.851], [2.511, 9.424, 8.674], [1.383, 8.343, 6.164], [1.242, 9.668, 13.901], [2.467, 2.821, 7.612], [5.47, 8.047, 7.544], [5.261, 2.635, 7.035], [7.898, 3.695, 13.149], [9.355, 0.16, 6.801], [1.267, 4.969, 6.815], [10.402, 2.577, 6.726], [9.43, 6.233, 9.201], [3.481, 10.419, 6.016], [10.253, 1.352, 8.975], [1.848, 10.451, 9.642], [5.416, 6.459, 9.656], [2.72, 5.62, 6.494], [4.39, 9.846, 14.978], [8.891, 4.219, 10.76], [6.019, 1.881, 9.43], [5.24, 7.913, 11.776], [2.716, 2.562, 11.766], [7.583, 8.795, 6.216], [6.082, 9.27, 6.681], [5.547, 1.378, 10.875], [4.591, 9.383, 11.999], [9.061, 7.698, 9.771], [2.229, 6.995, 5.731], [0.435, 0.295, 11.592], [9.071, 9.065, 6.872], [2.196, 9.582, 5.446], [8.864, 3.763, 17.349], [1.453, 8.596, 7.77], [3.56, 4.339, 5.828], [7.566, 7.812, 10.402], [3.37, 10.364, 7.656], [10.125, 7.908, 11.018], [4.518, 7.212, 8.553], [3.714, 2.834, 6.515], [7.237, 1.58, 14.734], [9.313, 5.964, 12.667], [8.732, 7.898, 15.76], [8.224, 4.883, 12.101], [2.934, 4.039, 12.309], [0.793, 1.034, 10.172], [4.112, 2.036, 11.185], [3.457, 1.497, 5.585], [0.208, 9.813, 22.528], [3.712, 2.039, 22.736], [3.682, 0.903, 18.883], [8.862, 0.694, 20.199], [1.109, 9.126, 16.467], [7.211, 0.567, 24.117], [5.481, 0.689, 20.72], [7.207, 9.813, 22.53], [5.705, 9.969, 15.955], [5.436, 5.942, 20.519], [2.054, 3.436, 20.892], [5.459, 6.974, 24.548], [7.109, 4.69, 20.44], [3.71, 0.565, 24.115], [9.201, 2.362, 18.986], [7.108, 9.886, 20.337], [1.967, 7.384, 19.276], [1.959, 8.404, 23.012], [8.96, 3.157, 23.032], [8.958, 4.531, 24.501], [1.961, 1.717, 24.552], [9.019, 7.427, 19.052], [5.46, 8.404, 23.012], [0.123, 10.117, 20.442], [4.001, 4.533, 13.919], [5.378, 2.008, 19.212], [2.092, 2.18, 19.242], [3.729, 4.829, 20.44], [3.705, 10.001, 20.413], [7.209, 5.823, 24.127], [3.709, 5.824, 24.126], [3.369, 6.008, 18.63], [8.959, 6.972, 24.547], [5.458, 9.778, 24.479], [0.417, 0.941, 18.577], [1.957, 4.531, 24.501], [5.46, 3.156, 23.033], [2.041, 6.365, 15.885], [6.544, 0.394, 18.453], [0.442, 1.159, 15.715], [0.209, 5.823, 24.125], [2.399, 3.698, 14.897], [3.707, 4.564, 22.547], [0.21, 0.567, 24.115], [9.054, 3.441, 20.85], [5.403, 8.688, 20.854], [10.092, 7.64, 14.955], [0.208, 4.565, 22.546], [5.459, 4.532, 24.501], [7.21, 4.565, 22.546], [1.843, 8.681, 20.848], [0.21, 2.042, 22.737], [8.962, 9.776, 24.48], [1.958, 6.973, 24.546], [0.015, 8.917, 18.771], [3.71, 7.287, 22.73], [0.208, 7.286, 22.729], [8.96, 8.402, 23.012], [1.885, 0.697, 20.652], [8.789, 5.9, 20.379], [1.961, 3.156, 23.032], [8.96, 1.716, 24.554], [7.209, 7.286, 22.729], [7.211, 2.041, 22.738], [0.406, 3.471, 19.014], [7.218, 3.047, 19.15], [0.207, 4.876, 20.451], [5.462, 1.716, 24.554], [1.96, 9.778, 24.48], [2.007, 5.996, 20.77], [9.001, 8.701, 20.869], [3.705, 9.812, 22.527], [10.379, 10.331, 16.998], [5.88, 6.57, 15.396], [5.338, 7.323, 16.926], [2.136, 1.921, 15.423], [8.732, 9.51, 16.239], [3.417, 8.578, 15.069], [7.134, 4.153, 17.162], [6.755, 5.452, 18.447], [8.723, 7.06, 17.126], [3.623, 8.594, 18.962], [8.712, 1.161, 17.299], [3.801, 3.475, 18.893], [6.063, 2.432, 16.991], [3.551, 0.719, 15.366], [2.238, 2.612, 17.13], [4.58, 4.854, 15.989], [6.982, 0.771, 16.521], [5.338, 7.378, 18.992], [7.179, 8.317, 19.046], [0.304, 6.287, 18.918], [1.524, 7.836, 14.852], [2.947, 4.794, 16.956], [4.776, 6.358, 13.898], [5.406, 3.392, 20.889], [2.241, 1.494, 13.012], [7.374, 7.678, 14.891]]}, "structure_after_r2SCAN": {"cell_angstrom": [10.5, 10.5, 30.0], "elements": "Si O O O O Si O Si O O O O O O O O Si O O O O Si Si O Si Si Si Si O O O O O O O O O Si O O O Si Si O O O Si O Si Si Si Si O O Si O O O O O O O Si Si O O Si Si O Si O O O O O O O Hf O O O O O O Hf Hf Hf Hf Hf Hf Hf O O Hf Hf Hf Hf Hf Hf Hf Hf Hf Hf O O O O O Hf O O O Hf O O Hf O O O O O O O O O O O O O Hf O O Hf O O O O O Hf O O O O O Nb Nb O Nb O O Nb O O O O O O O O O Nb Sc O O Nb Sc O O O O", "tags": "00000110011001011111111110001000100000011011111001110100100101001111111022111212111212111222212111111221221221112122111222122212221122221112211211111111111111111111111111", "positions_angstrom": [[9.438, 1.567, 7.582], [3.667, 6.087, 7.741], [10.252, 8.343, 5.961], [7.912, 2.169, 7.734], [0.241, 3.894, 8.863], [1.619, 10.439, 12.577], [5.27, 3.358, 13.715], [0.986, 3.529, 7.489], [6.335, 0.138, 7.496], [6.783, 5.729, 11.782], [5.212, 10.335, 10.891], [3.45, 8.221, 9.264], [4.907, 9.695, 5.604], [1.526, 2.394, 10.599], [9.073, 8.654, 8.46], [0.669, 5.529, 10.97], [0.1, 6.683, 11.988], [6.543, 1.786, 12.045], [1.197, 7.094, 13.103], [4.829, 10.011, 13.509], [2.873, 9.579, 11.938], [6.249, 7.027, 10.948], [6.684, 2.638, 13.416], [6.842, 5.336, 15.478], [10.086, 4.921, 9.91], [6.342, 1.71, 7.851], [2.511, 9.424, 8.674], [1.383, 8.343, 6.164], [1.114, 9.757, 13.9], [2.467, 2.821, 7.612], [5.47, 8.047, 7.544], [5.261, 2.635, 7.035], [7.842, 3.752, 13.166], [9.355, 0.16, 6.801], [1.267, 4.969, 6.815], [10.402, 2.577, 6.726], [9.43, 6.233, 9.201], [3.481, 10.419, 6.016], [10.253, 1.352, 8.975], [1.854, 10.454, 9.646], [5.396, 6.476, 9.68], [2.72, 5.62, 6.494], [4.154, 9.965, 14.989], [8.866, 4.243, 10.776], [6.006, 1.874, 9.427], [5.239, 7.985, 11.793], [2.657, 2.593, 11.735], [7.583, 8.795, 6.216], [6.082, 9.27, 6.681], [5.484, 1.426, 10.869], [4.507, 9.418, 12.022], [9.045, 7.698, 9.764], [2.229, 6.995, 5.731], [0.376, 0.292, 11.56], [9.071, 9.065, 6.872], [2.196, 9.582, 5.446], [8.4, 3.833, 17.207], [1.453, 8.596, 7.77], [3.56, 4.339, 5.828], [7.55, 7.819, 10.392], [3.37, 10.364, 7.656], [10.1, 7.929, 11.01], [4.518, 7.212, 8.553], [3.714, 2.834, 6.515], [7.021, 1.723, 14.744], [9.262, 6.004, 12.668], [8.468, 8.049, 15.631], [8.18, 4.925, 12.103], [2.818, 4.077, 12.271], [0.78, 1.025, 10.159], [4.067, 2.125, 11.147], [3.457, 1.497, 5.585], [-0.227, 10.038, 22.437], [3.277, 2.264, 22.645], [3.272, 1.116, 18.824], [8.455, 0.907, 20.143], [0.844, 9.244, 16.467], [6.776, 0.792, 24.026], [5.054, 0.901, 20.663], [6.772, 10.038, 22.438], [5.464, 10.08, 15.971], [5.027, 6.152, 20.43], [1.632, 3.657, 20.797], [5.024, 7.199, 24.456], [6.698, 4.9, 20.346], [3.275, 0.79, 24.024], [8.778, 2.555, 18.904], [6.697, 10.1, 20.256], [1.567, 7.577, 19.158], [1.524, 8.629, 22.921], [8.524, 3.382, 22.941], [8.522, 4.756, 24.41], [1.525, 1.942, 24.461], [8.586, 7.632, 18.954], [5.024, 8.629, 22.921], [-0.293, 10.32, 20.348], [3.833, 4.621, 13.881], [4.968, 2.21, 19.16], [1.666, 2.375, 19.169], [3.316, 5.045, 20.356], [3.286, 10.206, 20.326], [6.773, 6.048, 24.036], [3.273, 6.049, 24.035], [3.01, 6.218, 18.561], [8.523, 7.198, 24.456], [5.022, 10.003, 24.388], [0.04, 1.135, 18.505], [1.522, 4.756, 24.41], [5.025, 3.381, 22.942], [1.78, 6.49, 15.942], [6.16, 0.618, 18.436], [0.164, 1.285, 15.631], [-0.226, 6.048, 24.034], [2.213, 3.782, 14.828], [3.272, 4.789, 22.456], [-0.225, 0.792, 24.024], [8.633, 3.655, 20.758], [4.981, 8.898, 20.76], [9.868, 7.731, 14.901], [-0.227, 4.79, 22.454], [5.024, 4.757, 24.41], [6.774, 4.791, 22.455], [1.405, 8.883, 20.73], [-0.226, 2.267, 22.646], [8.527, 10.001, 24.389], [1.523, 7.198, 24.454], [-0.454, 9.142, 18.658], [3.274, 7.512, 22.639], [-0.227, 7.512, 22.638], [8.524, 8.628, 22.921], [1.466, 0.911, 20.589], [8.37, 6.109, 20.293], [1.526, 3.381, 22.941], [8.525, 1.941, 24.463], [6.774, 7.512, 22.638], [6.776, 2.266, 22.647], [-0.025, 3.68, 18.92], [6.797, 3.255, 19.078], [-0.214, 5.091, 20.357], [5.027, 1.941, 24.463], [1.525, 10.004, 24.389], [1.597, 6.214, 20.665], [8.583, 8.906, 20.779], [3.269, 10.037, 22.436], [10.071, 10.469, 16.914], [5.588, 6.802, 15.3], [5.048, 7.487, 16.855], [1.877, 2.029, 15.361], [8.518, 9.668, 16.05], [3.222, 8.669, 15.105], [6.694, 4.345, 17.044], [6.398, 5.647, 18.364], [8.362, 7.26, 17.024], [3.216, 8.804, 18.871], [8.364, 1.221, 17.296], [3.391, 3.697, 18.788], [5.664, 2.591, 16.908], [3.316, 0.838, 15.37], [1.889, 2.74, 17.058], [4.374, 4.992, 15.966], [6.646, 0.961, 16.498], [4.926, 7.588, 18.91], [6.766, 8.535, 18.957], [-0.114, 6.51, 18.842], [1.301, 7.945, 14.87], [2.699, 4.913, 16.934], [4.471, 6.483, 13.823], [4.971, 3.608, 20.802], [2.18, 1.519, 12.969], [7.109, 7.853, 14.75]]}, "run_times": ["melt and quench of 2 cells with the learned potential PET-MAD, 64 runs (170 atoms): 2,147 to 6,907 s each on 4 vCPUs (AMD EPYC, Intel Xeon).", "r²SCAN relaxation, 126 runs (170 atoms): 148 to 974 s each on 16 vCPUs (AMD EPYC, Intel Xeon).", "HSE06 single point, 4 runs (170 atoms): 543 to 800 s each on 16 vCPUs (AMD EPYC, Intel Xeon)."]}